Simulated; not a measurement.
{"formula": "LuTiO3", "space_group": "Cc", "property": "orbital make-up of the electronic states", "method": {"name": "r²SCAN+U (U = 1.4 eV on Ti), with Löwdin's projections of the states", "program": "our DFT code", "known_error": "In our tests on eleven compounds of Cr to Ni, VASP's U, which acts on other orbitals than our DFT code's, gave the d states 1 to 9 points more of the valence edge, in one made the lowest empty state another band's, and moved the d states' centre up by up to 0.4 eV and the anion's p down by up to 0.6 in the five where those were compared, while another choice of orbitals often changes a share by 10 to 60% of itself."}, "notes": ["Our DFT code projects the states on free atoms' orbitals, made orthogonal by Löwdin's method, and our own script averages over energy, so counts and shares are approximate.", "A shell's centre is the mean energy of the middle 80% of its filled states, over all its element's atoms, and its marks are the means around their 10% and 90% points. Its count includes its share of the bonds, so a formally empty shell has one too.", "What a shell has below the lowest energy that is counted, as in the 2s bands of N, O and F, is left out, so its count can be short.", "Energies are from the valence-band top, and states are counted down to −12 eV. A shell may have gaps between its marks, so its centre is a mean and needn't be a level. Weight in a distant band can pull a mark far out, and the centre too.", "The U lowers the filled states of the shell that it acts on and raises the empty ones, so these figures depend on its size.", "The shares of the highest filled and the lowest empty state are means over any states that are degenerate with them. Those within 0.3 eV can differ, since a flatter band nearby can outweigh that state.", "The rest of the states lies in shells that aren't named, such as most elements' outer s, or in no orbital, as between the atoms. Most metals' empty p shells aren't projected on, so their neighbours' counts and shares take in part of that weight.", "The d shell of Lu is wide enough to take in part of the neighbours' states, so its weight in the filled states can be too high.", "r²SCAN puts Lu's filled 4f levels too high, so their centre is too shallow.", "These states are calculated without spin–orbit coupling, which would split Lu 4f.", "The remaining notes are on the crystal's structure and ground state.", "r²SCAN+U can choose the wrong magnetic order, or give one to a crystal that really has none.", "A U can give moments to a compound with one d electron that really has none, as it does the metal SrVO₃, and VO₂, whose ions really pair."], "caution": "The crystal's structure or ground state is in some doubt; see the notes after the results.", "values": {"filled_shells": {"Lu 5d": {"electrons_per_atom": 1.2, "centre_eV": -5.66, "lower_mark_eV": -6.9, "upper_mark_eV": -3.9}, "Lu 4f": {"electrons_per_atom": 14.0, "centre_eV": -4.4, "lower_mark_eV": -4.9, "upper_mark_eV": -3.8}, "Ti 3d": {"electrons_per_atom": 2.1, "centre_eV": -4.03, "lower_mark_eV": -6.7, "upper_mark_eV": -0.2}, "O 2p": {"electrons_per_atom": 5.0, "centre_eV": -5.23, "lower_mark_eV": -6.7, "upper_mark_eV": -3.4}}, "shares_within_0.3_eV_of_the_valence_band_top_percent": {"Ti 3d": 81, "O 2p": 15, "Lu 5d": 2, "the rest": 2}, "shares_within_0.3_eV_of_the_conduction_band_bottom_percent": {"Ti 3d": 87, "O 2p": 9, "Lu 5d": 2, "the rest": 2}, "shares_of_the_highest_filled_state_percent": {"Ti 3d": 79, "O 2p": 16, "Lu 5d": 2, "the rest": 2}, "shares_of_the_lowest_empty_state_percent": {"Ti 3d": 93, "O 2p": 5, "Lu 5d": 2, "the rest": 1}, "other_spins_edge_below_the_valence_band_top_eV": 0.34, "other_spins_edge_above_the_conduction_band_bottom_eV": 0.1, "top_and_bottom_have_opposite_spins": false}, "structure": {"cell": {"a": 10.385, "b": 5.989, "c": 11.792, "beta": 90.39}, "sites": [["Lu", "4a", 0, 0.0035, 0], ["Lu", "4a", 0.1619, 0.4967, 0.4563], ["Lu", "4a", 0.328, 0.0053, 0.0021], ["Ti", "4a", 0.1852, 0.1874, 0.7325], ["Ti", "4a", 0.3307, 0.384, 0.2326], ["Ti", "4a", 0.4721, 0.1896, 0.7332], ["O", "4a", 0.0061, 0.0061, 0.7134], ["O", "4a", 0.0082, 0.347, 0.0707], ["O", "4a", 0.1553, 0.4873, 0.2599], ["O", "4a", 0.1634, 0.1467, 0.9023], ["O", "4a", 0.1647, 0.1937, 0.561], ["O", "4a", 0.317, 0.357, 0.0684], ["O", "4a", 0.3311, 0.0185, 0.2086], ["O", "4a", 0.346, 0.3199, 0.3925], ["O", "4a", 0.4795, 0.1804, 0.8968]], "relaxed_in": "r²SCAN+U (U = 1.4 eV on Ti)", "starting_structure": "a guess, made by putting other elements into another crystal's structure, and relaxing or resizing it with learned potentials"}, "ground_state": {"method": "r²SCAN+U", "program": "our DFT code", "energy_above_hull_meV_per_atom": 21, "magnetic_order": "ferromagnetic", "kind_of_order_is_decided_in_this_method": false}, "notes_on_the_results": {"notes": ["The remaining notes are on the crystal's structure and ground state.", "The crystal lies 21 meV per atom above another structure of this formula, one from the Materials Project in space group Pnma.", "The magnetic order is undecided, since the lowest states are too close to rank with confidence.", "The electrons with a U may settle in several states, and this is the lowest that a search found in this cell."]}, "run_times": {"this_property": ["Our DFT code, r²SCAN+U single point with density of states (30 atoms, 108 k-points, 605-point k-mesh for the density of states, spin-polarised): 8.0 min on 16 vCPUs (AMD EPYC)."]}}